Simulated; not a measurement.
{"formula": "FeSnF6", "space_group": "P-1", "property": "magnetic ground state among collinear orders", "method": {"name": "r²SCAN+U (U = 2.5 eV on Fe)", "program": "dft", "known_error": "On oxides and halides with a U in our tests, it told rightly whether a magnet has a net moment or is an antiferromagnet in 158 of 184, missed measured ordered moments by 0.3 μB on average, and gave an order to 10 of 11 that really have none."}, "notes": ["The moments are spins alone, and a site's is that within a sphere whose radius is about 0.4 of its atom's shortest bond.", "The values with spin–orbit coupling rest on a further run, with no atom moved and the spins started along c. All the others leave it out.", "In our tests on five chlorides and bromides, the gap in r²SCAN with a U was up to 1.5 eV too narrow. We have tested no fluoride, whose gap may be several eV too narrow.", "With a U, an order of the d orbitals can distort a crystal far more than it really does."], "caution": "Some of these results are doubtful; see the notes after them.", "values": {"magnetic_order": "antiferromagnetic", "kind_of_order_is_decided_in_this_method": true, "net_moment_μB_per_formula_unit": 0.0, "site_moments_μB": {"Fe": [3.49, -3.49]}, "with_spin_orbit": {"sizes_of_spin_moments_μB": {"Fe": 3.49}}, "without_it_on_the_same_k_points": {"sizes_of_spin_moments_μB": {"Fe": 3.49}}, "list_of_orders": [{"order": "the ground state's order (spins opposed in all of the Fe–Fe pairs at 5.11 Å, half at 5.17 Å and half at 5.58 Å)", "energy_meV_per_magnetic_atom": -3.2}, {"order": "spins opposed in half of the Fe–Fe pairs at 5.11 Å, half at 5.17 Å and half at 5.58 Å", "energy_meV_per_magnetic_atom": -2.5}, {"order": "spins opposed in half of the Fe–Fe pairs at 5.11 Å, all at 5.17 Å and none at 5.58 Å", "energy_meV_per_magnetic_atom": -2.4}, {"order": "spins opposed in all of the Fe–Fe pairs at 5.11 Å, all at 5.17 Å and none at 5.58 Å", "energy_meV_per_magnetic_atom": -2.3}, {"order": "parallel spins", "energy_meV_per_magnetic_atom": 0}]}, "structure": {"cell": {"a": 5.111, "b": 5.171, "c": 5.579, "alpha": 63.43, "beta": 63.11, "gamma": 60.93}, "sites": [["Fe", "1a", 0, 0, 0], ["Sn", "1h", 0.5, 0.5, 0.5], ["F", "2i", 0.1247, 0.3868, 0.7454], ["F", "2i", 0.2512, 0.8671, 0.2604], ["F", "2i", 0.3928, 0.7468, 0.7381]], "relaxed_in": "r²SCAN+U (U = 2.5 eV on Fe)", "starting_structure": "a calculated one from the Materials Project"}, "ground_state": {"method": "r²SCAN+U", "program": "dft", "energy_above_hull_meV_per_atom": 0}, "notes_on_the_results": {"notes": ["By their coarse meshes of k-points, the list's energies can be several meV off.", "The crystal's relaxation began in space group R-3 with 8 atoms in the primitive cell, and didn't keep that symmetry.", "Spins are opposed in all of the Fe–Fe pairs at 5.11 Å and in half at 5.17 Å.", "This is the lowest state found from 16 collinear starts. The list's distances and energies, per Fe, are from rougher runs with fewer k-points, on the structure relaxed from parallel spins. With the full k-points, and relaxed only where that promised a gain, this state lies 1.7 meV per Fe below parallel spins. The list leaves out further states, from −2.1 up.", "The electrons with a U may settle in several states, and this is the lowest that a search found in this cell. The orbitals with a U have less symmetry than the starting structure, and the atoms were free to follow. A run that starts from free atoms' orbitals, with high parallel spins, ends instead in a metal. Before DFT's relaxation, which may have begun from a structure that a learned potential had relaxed, that lies 102 meV per atom above the lowest state that a search of the orbitals finds."]}}